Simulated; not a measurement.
{"formula": "SrPd5Sb3", "space_group": "Cmcm", "property": "electric field gradients and quadrupole couplings", "method": {"name": "r²SCAN", "program": "our DFT code", "known_error": "In our tests on 74 crystals, 83 quadrupole couplings of various elements lay typically 10% from the measured ones, and within 25% four times in five, though small ones can be far off."}, "notes": ["The gradients are for atoms at rest. Vzz is the tensor's principal value of largest size. A coupling is the size of eQVzz/h, for the isotope's tabulated quadrupole moment Q (Stone, IAEA, INDC(NDS)-0833, 2021). A site's number counts its element's sites in the structure's order.", "Spin–orbit coupling is left out, which can move the gradients at and beside Sb. In our tests it moved some heavy elements' by next to nothing, and Bi's in Bi₂Se₃ by over half."], "caution": "Some of these results are doubtful; see the notes after them.", "values": {"sites": {"Sr": {"Vzz_1e21_V_per_m2": -0.4, "asymmetry": 0.79, "isotope": "87Sr", "quadrupole_coupling_size_MHz": 2.93, "highest_NQR_line_MHz": 0.463}, "Pd1": {"Vzz_1e21_V_per_m2": -3.97, "asymmetry": 0.29, "isotope": "105Pd", "quadrupole_coupling_size_MHz": 63.4, "highest_NQR_line_MHz": 18.7}, "Pd2": {"Vzz_1e21_V_per_m2": 1.97, "asymmetry": 0.93, "isotope": "105Pd", "quadrupole_coupling_size_MHz": 31.4, "highest_NQR_line_MHz": 8.41}, "Pd3": {"Vzz_1e21_V_per_m2": -2.57, "asymmetry": 0.06, "isotope": "105Pd", "quadrupole_coupling_size_MHz": 41.0, "highest_NQR_line_MHz": 12.3}, "Sb1": {"Vzz_1e21_V_per_m2": -4.2, "asymmetry": 0.2, "Vzz_axis": "along a", "isotope": "121Sb", "quadrupole_coupling_size_MHz": 55.2, "highest_NQR_line_MHz": 16.4}, "Sb2": {"Vzz_1e21_V_per_m2": -2.12, "asymmetry": 0.3, "Vzz_axis": "at 30° to its shortest bond (to Pd)", "isotope": "121Sb", "quadrupole_coupling_size_MHz": 27.9, "highest_NQR_line_MHz": 8.22}}}, "structure": {"cell": {"a": 4.172, "b": 13.823, "c": 13.268}, "sites": [["Sr", "4c", 0, 0.1635, 0.25], ["Pd", "4a", 0, 0, 0], ["Pd", "8f", 0, 0.1937, 0.5695], ["Pd", "8f", 0, 0.4559, 0.1451], ["Sb", "4c", 0, 0.888, 0.25], ["Sb", "8f", 0, 0.378, 0.542]], "relaxed_in": "r²SCAN", "starting_structure": "a calculated one from the Alexandria database"}, "ground_state": {"method": "r²SCAN", "program": "our DFT code", "energy_above_hull_meV_per_atom": 17, "magnetic_order": "none"}, "notes_on_the_results": {"notes": ["At Sb2, a coarser mesh of k-points changes the gradient by 10%.", "By Löwdin's projections, Sb1's p orbital along the axis of Vzz holds 1.17 electrons, and the two across it 1.15 each on average; Sb2's p orbital along the axis of Vzz holds 1.17 electrons, and the two across it 1.17 each on average. These counts move charge from anions to cations, so they compare only between sites with like neighbours, and to about 0.03 electron. In our tests an imbalance of under 0.2 electron followed the gradient poorly.", "The gradient at Pd1, Pd2 and Pd3 is what is left of large parts that cancel. In our repeats of gradients over 0.3 × 10²¹ V/m² that passed our other checks, our DFT code's and VASP's sizes differed by over a quarter at 3 of 36 sites of Pd and 12 of 55 of Pt.", "At Sr, Pd1, Pd2 and Pd3, a coarser mesh of k-points may change the gradient by up to a quarter, or by 0.04 × 10²¹ V/m² where it is small.", "Where the asymmetry is near 1, Vzz's sign and axis say little."]}, "run_times": {"this_property": ["Our DFT code, r²SCAN single point with electric field gradients, 2 runs (18 atoms): 17 s (240 k-points) and 51 s (576 k-points) on 16 vCPUs.", "Our DFT code, r²SCAN single point (18 atoms, 240 k-points): 52 s on 16 vCPUs (Intel Xeon).", "Together these used 32 vCPU-minutes."]}}